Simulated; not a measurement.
{"formula": "CaPtAu2", "space_group": "P4/mmm", "property": "orbital make-up of the electronic states", "method": {"name": "r²SCAN, with Löwdin's projections of the states", "program": "our DFT code", "known_error": "In our tests on 61 crystals, our DFT code and VASP agreed within 0.05 eV on a centre and 1 point on a share nine times in ten, but another choice of orbitals often changes a share by 10 to 60% of itself, and typically moves a centre by 0.1 eV, or by 0.3 for an early metal's d and 0.7 for a metal's p."}, "notes": ["Our DFT code projects the states on free atoms' orbitals, made orthogonal by Löwdin's method, and our own script averages over energy, so counts and shares are approximate.", "A shell's centre is the mean energy of the middle 80% of its filled states, over all its element's atoms, and its marks are the means around their 10% and 90% points. Its count includes its share of the bonds, so a formally empty shell has one too.", "Energies are from the Fermi level, and states are counted down to −12 eV. A shell may have gaps between its marks, so its centre is a mean and needn't be a level. Weight in a distant band can pull a mark far out, and the centre too.", "Densities of states are of both spins, and are converged to about 5%, except beside narrow peaks and in dips. Those at the Fermi level are averaged over about 0.1 eV, so beside a steep edge they take in its tail.", "The empty d shell of Ca is projected on for the shares, and not for the counts.", "The d shell of Ca is wide enough to take in part of the neighbours' states, so its weight at the Fermi level can be too high.", "These states are calculated without spin–orbit coupling, which would split Au 5d and Pt 5d."], "caution": "Some of these results are doubtful; see the notes after them.", "values": {"filled_shells": {"Pt 5d": {"electrons_per_atom": 9.3, "centre_eV": -2.85, "lower_mark_eV": -5.3, "upper_mark_eV": -1.7}, "Au 5d": {"electrons_per_atom": 9.7, "centre_eV": -4.84, "lower_mark_eV": -6.1, "upper_mark_eV": -2.9}}, "states_at_the_fermi_level_per_eV_per_atom": 0.16, "mean_states_per_eV_per_atom_in_ranges_from_the_fermi_level": {"−1.5 to 0 eV": 0.31, "−0.3 to 0 eV": 0.18, "0 to 0.3 eV": 0.14, "0 to 1.5 eV": 0.35}, "shares_at_the_fermi_level_percent": {"Ca 3d": 15, "Au 5d": 12, "Pt 5d": 11, "the rest": 63}, "states_at_the_fermi_level_per_eV_per_atom_of_its_element": {"Ca 3d": 0.097, "Pt 5d": 0.071, "Au 5d": 0.039}}, "structure": {"cell": {"a": 4.202, "c": 4.14}, "sites": [["Ca", "1a", 0, 0, 0], ["Pt", "1c", 0.5, 0.5, 0], ["Au", "2e", 0, 0.5, 0.5]], "relaxed_in": "r²SCAN", "starting_structure": "a calculated one from the Alexandria database"}, "ground_state": {"method": "r²SCAN", "program": "our DFT code", "energy_above_hull_meV_per_atom": 99, "magnetic_order": "none"}, "notes_on_the_results": {"notes": ["Within 1.5 eV of the Fermi level the density of states, per eV and atom and averaged over about 0.1 eV, is highest (0.53) at the lower end of that range. Within 1.5 eV of the Fermi level it is lowest (0.14) at +0.20 eV.", "The rest of the states lies in shells that aren't named, such as most elements' outer s, or in no orbital, as between the atoms. At the Fermi level it is so large that the named shells are a poor description. Most metals' empty p shells aren't projected on, so their neighbours' counts and shares take in part of that weight."]}, "run_times": {"this_property": ["Our DFT code, r²SCAN single point with density of states, 2 runs (4 atoms, 9×9×9 k-mesh, 16×16×16 k-mesh for the density of states): 15 to 39 s each on 4 vCPUs.", "Of these, the runs added for the analysis of the shells (methods run: r²SCAN) used 2.6 vCPU-minutes.", "Of these, the runs added for the analysis of the Fermi level (methods run: r²SCAN) used 60 vCPU-seconds.", "A calculation may also rest on runs that weren't added for it."]}}